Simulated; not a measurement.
{"formula": "RhBiSb", "space_group": "P2_1/c", "property": "optical response and colour of a metal", "method": {"name": "r²SCAN", "program": "dft", "known_error": "In our tests on 21 metals, its reflectance near 633 nm missed the measured one by 4 percentage points in the median, but by 19 to 28 in copper, TiN and AuAl₂, and in an earlier test by 38 in VN."}, "notes": ["The spectrum is that of independent particles, without local fields or spin–orbit coupling. The free electrons' damping isn't calculated, but taken as 0.1 eV. The transitions between bands are smeared by 0.1 eV, and their lifetimes, which would smooth peaks and dips, are left out.", "A reflectance is a flat surface's at normal incidence, and the colour is that of its mirror reflection in daylight. They and ε are means over polarisations. The film is free-standing and has that mean ε, and the sunlight is AM1.5G. The sphere is far smaller than the wavelength, and a value for a range is a mean over photon energy. The dip is the lowest clear local minimum from 390 to 750 nm, and its place is only rough.", "The lowest plasmon is taken as the first energy at which ε₁ rises through zero with an ε₂ under 2, or under 5 if that zero is sharp. The strongest peak of energy loss can lie far higher. Over 8 eV ε₁ often grazes zero, so the plasmon can be many eV wide, and another zero could have counted. Its energy hasn't been tested against measurement."], "values": {"unscreened_plasma_energy_of_free_electrons_eV": 2.35, "least_unscreened_plasma_energy_over_polarisations_eV": 2.19, "polarisation_of_plasmon_and_onset": "in the direction in which the crystal conducts best", "lowest_plasmon_eV": 16.77, "interband_onset_eV": null, "reflectance_percent": {"450 nm": 56, "550 nm": 55, "633 nm": 53, "650 nm": 53}, "permittivity_at_633_nm": {"ε1": 9.7, "ε2": 25}, "dip_in_reflectance": {"wavelength_nm": 650, "reflectance_percent": 53}, "interband_ε2": {"0.5 eV": 40, "0.75 eV": 37, "1 eV": 38, "1.25 eV": 30, "1.5 eV": 27, "2 eV": 25, "3 eV": 21, "5 eV": 7.6}, "colour_CIELAB": {"L*": 79, "a*": -2, "b*": -2, "C*": 2}, "sunlight_absorbed_by_an_opaque_piece_percent": 44, "daylight_through_a_10_nm_film_percent": 16, "width_of_hyperbolic_range_eV": 0.0, "absorption_of_a_small_sphere_in_water_um2_per_um3": {"400 to 700 nm": 9.9, "700 to 1350 nm": 3.9}, "mean_interband_ε2_from_800_to_2500_nm": 35}, "structure": {"cell": {"a": 6.564, "b": 5.801, "c": 7.582, "beta": 96.7}, "sites": [["Rh", "4e", 0.2145, 0, 0.1172], ["Bi", "4e", 0.4336, 0.7316, 0.8986], ["Sb", "4e", 0.0646, 0.1874, 0.3903]], "relaxed_in": "r²SCAN", "starting_structure": "a calculated one from the Alexandria database"}, "ground_state": {"method": "r²SCAN", "program": "dft", "energy_above_hull_meV_per_atom": 60, "magnetic_order": "none"}, "notes_on_the_results": {"notes": ["The free electrons' plasma energy is 2.35 eV (2.5 at 28° from a, 2.4 along b and 2.2 at 34° from c). The plasmon is given for light polarised in the direction in which the crystal conducts best. That polarisation's ε₁ first rises through zero at 0.32 eV, but with an ε₂ of 64 that is too damped to count as a plasmon. The lowest zero that is sharp, or has little loss, is the plasmon at 16.77 eV.", "For light polarised in the direction in which the crystal conducts best, the ε₂ of the transitions between bands is already over 1 at 0.3 eV, the lowest energy that is looked at, so no onset is given. A clear window, in which it stays under 1 just above the plasmon, is looked for only where the plasmon lies under 5 eV.", "At 633 nm, depending on the polarisation, the reflectance runs from 50 to 55%, a contrast of 5 points.", "The absorption of a small sphere of it in water has no strong, clear peak between 0.5 and 5 eV, but rises to 69 μm² per μm³ by 5 eV. The sphere's plasmon needs ε₁ near −3.5 and a small ε₂.", "From 2.42 eV to 2.91 eV, ε₁ is negative for one polarisation and positive for another. But to count as hyperbolic it has to be larger in size than ε₂ in both, and no such range is 0.05 eV wide. Within that stretch it comes nearest at 2.72 eV, where ε is −4.6 + 22i at 5° from a and 3.8 + 26i along b.", "The remaining notes are on the crystal's structure and ground state.", "The crystal lies 60 meV per atom above another structure of this formula, one built by analogy with a form of RhSbAs, in space group P2_1/c too but with its atoms arranged differently."]}, "run_times": {"this_property": ["r²SCAN single point with independent-particle optics (12 atoms, 210 k-points, 105-point k-mesh for the optics, 195 bands, k·p interpolation between the k-points): 80 s on 16 vCPUs (Intel Xeon)."]}}